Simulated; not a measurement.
{"formula": "La4CoSnBi", "space_group": "Cmcm", "property": "Bader charges", "method": {"name": "r²SCAN, with Bader's analysis of the density", "program": "our DFT code", "known_error": "In our tests on over 100 crystals, our DFT code's and VASP's mean charges of an element differed by 0.01 e in the median, and by about 0.3 e at most, in perchlorates, where our DFT code's match a calculation with all the electrons."}, "notes": ["Sites are numbered by element in the order of the structure's list, and are given only where an element's atoms differ by 0.05 e or more.", "A Bader charge is not an oxidation state: in a salt it's usually smaller, and in an alloy it also counts how the atoms share the space.", "Our own script averages the atoms' charges, and gives any maximum of the density on a bond between two like atoms of a non-metal or metalloid to those atoms.", "Electrons between the atoms, as in an electride, count as an atom's unless the density has a maximum there.", "The values leave out spin–orbit coupling.", "The remaining notes are on the crystal's structure and ground state.", "r²SCAN puts the magnetic metals Cr, Fe and Co too low in energy beside many of their compounds, so one that has been made can seem unstable, most of all where that element is among its competing phases."], "structure": {"cell": {"a": 7.086, "b": 17.838, "c": 7.092}, "sites": [["La", "4c", 0, 0.0753, 0.25], ["La", "4c", 0, 0.4197, 0.25], ["La", "8d", 0.25, 0.25, 0], ["Co", "4c", 0, 0.2508, 0.25], ["Sn", "4c", 0, 0.8906, 0.25], ["Bi", "4c", 0, 0.6075, 0.25]], "relaxed_in": "r²SCAN", "starting_structure": "a calculated one from the Alexandria database"}, "values": {"mean_charges_e": {"La": 1.25, "Co": -1.35, "Sn": -1.95, "Bi": -1.72}, "charges_of_unlike_sites_e": {"La1": 1.48, "La2": 1.48, "La3": 1.03}, "mean_basin_volumes_Å3": {"La": 25.9, "Co": 20.4, "Sn": 50.3, "Bi": 49.8}}, "ground_state": {"method": "r²SCAN", "program": "our DFT code", "energy_above_hull_meV_per_atom": 14, "magnetic_order": "none"}, "run_times": {"this_property": ["Our DFT code, r²SCAN single point with Bader charges (14 atoms, 200 k-points): 49 s on 16 vCPUs (AMD EPYC)."]}}